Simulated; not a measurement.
{"formula": "Tl2SnO3", "space_group": "Pnma", "property": "Bader charges", "method": {"name": "r²SCAN, with Bader's analysis of the density", "program": "our DFT code", "known_error": "In our tests on over 100 crystals, our DFT code's and VASP's mean charges of an element differed by 0.01 e in the median, and by about 0.3 e at most, in perchlorates, where our DFT code's match a calculation with all the electrons."}, "notes": ["Sites are numbered by element in the order of the structure's list, and are given only where an element's atoms differ by 0.05 e or more.", "A Bader charge is not an oxidation state: in a salt it's usually smaller, and in an alloy it also counts how the atoms share the space.", "Our own script averages the atoms' charges, and gives any maximum of the density on a bond between two like atoms of a non-metal or metalloid to those atoms.", "The values leave out spin–orbit coupling.", "The remaining notes are on the crystal's structure and ground state.", "The gap in r²SCAN is typically 20 to 30% too narrow, by our tests."], "structure": {"cell": {"a": 10.265, "b": 3.247, "c": 12.603}, "sites": [["Tl", "4c", 0.1416, 0.25, 0.1063], ["Tl", "4c", 0.2975, 0.25, 0.3469], ["Sn", "4c", 0.0348, 0.25, 0.6102], ["O", "4c", 0.049, 0.25, 0.3115], ["O", "4c", 0.2046, 0.25, 0.692], ["O", "4c", 0.3945, 0.25, 0.0123]], "relaxed_in": "r²SCAN", "starting_structure": "a calculated one from the Materials Project"}, "values": {"mean_charges_e": {"Tl": 0.67, "Sn": 2.49, "O": -1.28}, "charges_of_unlike_sites_e": {"O1": -1.28, "O2": -1.23, "O3": -1.31}, "mean_basin_volumes_Å3": {"Tl": 26.7, "Sn": 10.6, "O": 13.7}}, "ground_state": {"method": "r²SCAN", "program": "our DFT code", "energy_above_hull_meV_per_atom": 0, "magnetic_order": "none"}, "run_times": {"this_property": ["Our DFT code, r²SCAN single point with Bader charges (24 atoms, 108 k-points): 16 s on 16 vCPUs (AMD EPYC)."]}}